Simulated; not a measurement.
{"formula": "CuMnWO6", "space_group": "P4_2nm", "property": "Bader charges", "method": {"name": "r²SCAN+U (U = 3 eV on Cu, 1.7 eV on Mn and 3 eV on W), with Bader's analysis of the density", "program": "our DFT code", "known_error": "In our tests on over 100 crystals, our DFT code's and VASP's mean charges of an element differed by 0.01 e in the median, and by about 0.3 e at most, in perchlorates, where our DFT code's match a calculation with all the electrons."}, "notes": ["A Bader charge is not an oxidation state: in a salt it's usually smaller, and in an alloy it also counts how the atoms share the space.", "Our own script averages the atoms' charges, and gives any maximum of the density on a bond between two like atoms of a non-metal or metalloid to those atoms.", "The values leave out spin–orbit coupling.", "The remaining notes are on the crystal's structure and ground state.", "In our tests on ten oxides and oxychlorides of divalent Cu, the gap in r²SCAN with a U missed measured ones by 0.4 eV on average, and was from 1.0 too narrow to 0.4 too wide.", "r²SCAN+U can choose the wrong magnetic order, or give one to a crystal that really has none.", "Where Cu is beyond divalent, the gap and the moments can be false: r²SCAN with a U gave both to LaCuO₃, whose films are paramagnetic metals (Wang et al., arXiv:2504.07369, 2025)."], "structure": {"cell": {"a": 4.615, "c": 8.72}, "sites": [["Cu", "2a", 0, 0, 0], ["Mn", "2a", 0, 0, 0.3292], ["W", "2a", 0, 0, 0.6666], ["O", "4c", 0.1815, 0.1815, 0.4949], ["O", "4c", 0.2016, 0.2016, 0.1711], ["O", "4c", 0.2076, 0.2076, 0.8193]], "relaxed_in": "r²SCAN+U (U = 3 eV on Cu, 1.7 eV on Mn and 3 eV on W)", "starting_structure": "a calculated one from the Alexandria database"}, "values": {"mean_charges_e": {"Cu": 1.33, "Mn": 2.06, "W": 3.21, "O": -1.1}, "mean_basin_volumes_Å3": {"Cu": 8.4, "Mn": 6.6, "W": 8.6, "O": 11.5}}, "ground_state": {"method": "r²SCAN+U", "program": "our DFT code", "energy_above_hull_meV_per_atom": 62, "magnetic_order": "antiferromagnetic"}, "run_times": {"this_property": ["Our DFT code, r²SCAN+U single point with Bader charges (36 atoms, 128 k-points, spin-polarised): 45 s on 16 vCPUs (AMD EPYC)."]}}